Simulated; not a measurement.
{"formula": "Mg6ZrSn", "space_group": "Amm2", "property": "plasma frequency and Fermi velocity", "method": {"name": "r²SCAN", "program": "The DFT code and BoltzTraP2 26.3.1", "known_error": "In our tests on 28 metals, its plasma frequencies missed the measured ones by 13% in the median and were mostly too high, most of all in the magnets Fe and FeSn, at 1.7 and 2.6 times the measured."}, "notes": ["BoltzTraP2 interpolated the bands from 3503 irreducible k-points. The sums over the Fermi surface are at 300 K, without spin–orbit coupling, averaged over magnetic domains. The plasma frequency is Drude's, unscreened. All electrons are taken to have one mean free path λ, which isn't calculated. Correlations that make electrons heavier are left out.", "These are the figures of the magnetic order that is given, and can change much with that order."], "caution": "The crystal's structure or ground state is in some doubt; see the notes after the results.", "structure": {"cell": {"a": 5.119, "b": 6.139, "c": 11.293}, "sites": [["Mg", "2a", 0, 0, -0.003], ["Mg", "2a", 0, 0, 0.5], ["Mg", "4d", 0, 0.2422, 0.2462], ["Mg", "4e", 0.5, 0.2494, 0.5901], ["Zr", "2b", 0.5, 0, 0.3427], ["Sn", "2b", 0.5, 0, 0.8375]], "relaxed_in": "r²SCAN", "starting_structure": "a calculated one from the Alexandria database"}, "values": {"plasma_frequency_eV": 3.64, "rms_fermi_velocity_1e5_m_per_s": 5.3, "resistivity_times_mean_free_path_1e-16_ohm_m2": 21.3, "lowest_plasma_frequency_eV": 3.46, "highest_plasma_frequency_eV": 3.91, "resistivity_times_mean_free_path_along_best_axis_1e-16_ohm_m2": 18.9, "resistivity_times_mean_free_path_along_worst_axis_1e-16_ohm_m2": 23.3}, "ground_state": {"method": "r²SCAN", "program": "dft", "energy_above_hull_meV_per_atom": 115, "magnetic_order": "antiferromagnetic"}, "notes_on_the_results": {"notes": ["The plasma frequency is 3.91 eV along c, 3.54 along a and 3.46 along b, with a root mean square of 3.64. On their own k-mesh, these sums have 0.40 states per eV and atom at the Fermi level.", "The resistivity times λ is 18.9 × 10⁻¹⁶ Ω m² along c, 22.3 along b and 23.3 along a, with a harmonic mean of 21.3.", "The remaining notes are on the crystal's structure and ground state.", "Learned potentials relaxed some other structures of this formula and put them higher, and DFT didn't calculate them, so one may still be lower.", "Only some starts reach its moments, and DFT often gives such a metal moments that the real one lacks, so this one's may not be real.", "In its magnetic order, a distortion strains the crystal by up to 0.3% and shifts atoms by up to 0.02 Å, which is averaged out in the structure that is given."]}, "run_times": {"this_property": ["r²SCAN single point with band energies, 13 runs (16 atoms, 384 k-points, spin-polarised): from 85 s (bands at 72 k-points) to 3.8 min (bands at 876 k-points) on 16 vCPUs (AMD EPYC), summing to 37 min.", "BoltzTraP2, band interpolation and Boltzmann transport, 4 runs (16 atoms, 16 bands): from 5 s (72 irreducible k-points) to 17 s (1,277 irreducible k-points) on 4 vCPUs (AMD EPYC), summing to 39 s.", "BoltzTraP2, band interpolation and Boltzmann transport (16 atoms, 16 bands, 3,503 irreducible k-points): 34 s on 32 vCPUs (Intel Xeon).", "Together these used 10 vCPU-hours."]}}